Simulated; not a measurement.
{"formula": "NiMn2(PO4)3", "space_group": "C2", "property": "band gap", "method": {"name": "HSE06, without phonons or spin–orbit coupling", "program": "dft", "known_error": "In our tests on 44 magnetic insulators of 3d metals, HSE06 missed the measured gap, mostly an edge of absorption, by 0.7 eV on average, and was usually too wide."}, "notes": ["HSE06's band edges were sought on its k-mesh, at points where the ground state's bands lie at or near their edges, and where its own levels pointed to a narrower gap. So a place that symmetry doesn't fix is usually taken from those bands, and is only rough.", "Coordinates of k are in the reciprocal axes of the conventional cell.", "The remaining notes are on the crystal's structure and ground state.", "r²SCAN+U can choose the wrong magnetic order, or give one to a crystal that really has none.", "With a U, an order of the d orbitals can distort a crystal far more than it really does."], "structure": {"cell": {"a": 14.202, "b": 8.482, "c": 8.458, "beta": 125}, "sites": [["Ni", "4c", 0.2488, 0, 0.2458], ["Mn", "4c", 0.1076, 0.5008, 0.8903], ["Mn", "4c", 0.1107, 0.001, 0.3957], ["P", "2a", 0, 0.7881, 0], ["P", "2b", 0, 0.7025, 0.5], ["P", "4c", 0.1465, 0.1485, 0.7941], ["P", "4c", 0.1474, 0.3555, 0.2848], ["O", "4c", 0.031, 0.3955, 0.2452], ["O", "4c", 0.0339, 0.0946, 0.7577], ["O", "4c", 0.0546, 0.687, 0.9228], ["O", "4c", 0.0673, 0.7958, 0.4461], ["O", "4c", 0.0912, 0.5899, 0.6659], ["O", "4c", 0.0971, 0.8919, 0.1592], ["O", "4c", 0.1598, 0.416, 0.1284], ["O", "4c", 0.1618, 0.1089, 0.6377], ["O", "4c", 0.1663, 0.3306, 0.8196], ["O", "4c", 0.1689, 0.1777, 0.2982], ["O", "4c", 0.2339, 0.4341, 0.4847], ["O", "4c", 0.238, 0.0749, 0.996]], "relaxed_in": "r²SCAN+U (U = 2.4 eV on Ni and 1.7 eV on Mn)", "starting_structure": "a calculated one from the Materials Project"}, "values": {"band_gap_eV": 2.16, "gap_type": "indirect", "valence_top_at": "zone-boundary point k = (1, 0, −0.5)", "conduction_bottom_at": "Γ", "least_direct_gap_eV": 2.3, "least_direct_gap_at": "near k = (0, 0.4, 0)", "sizes_of_the_largest_moments_within_atomic_spheres_μB": {"Mn": 3.27, "Ni": 1.76}}, "ground_state": {"method": "r²SCAN+U", "program": "dft", "energy_above_hull_meV_per_atom": 41, "band_gap_eV": 0.86, "magnetic_order": "antiferromagnetic"}, "notes_on_the_results": {"notes": ["The remaining notes are on the crystal's structure and ground state.", "The crystal's relaxation began in space group R-3c with 36 atoms in the primitive cell, and didn't keep that symmetry."]}, "run_times": {"this_property": ["HSE06 single point with band energies (36 atoms, 16 k-points, bands at 6 k-points, spin-polarised): 2.2 min on 16 vCPUs (AMD EPYC)."]}}